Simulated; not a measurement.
{"reaction": "SiHMe(OEt)2 + H2O → SiH(OH)(OEt)2 + CH4", "what": "Exchange of Me in diethoxy(methyl)silane (DEMS) with H2O, in the gas", "ligands": {"Me": "methyl", "OEt": "ethoxo", "OH": "hydroxo"}, "about": "Each species is calculated as one uncharged molecule in vacuum, in its lowest form found, whatever its form in a real solid, liquid or vapour. Molecules are chosen to fill series, and some have never been made.", "series": ["Exchange of Me in SiHMe(OEt)2 with a co-reactant, in the gas"], "method": {"program": "The DFT code, in Gaussian basis sets, with all electrons and scalar relativity (X2C).", "structures": "Shapes, conformers and spins were searched with the learned potential OrbMol-v2. The lowest few of each spin were then relaxed in PBE0-D3(BJ), which also gave the harmonic vibrations. That used x2c-TZVPPall on C and H, and the energies' basis on other atoms.", "energies": "Single points on those structures, each with a search for lower electronic states, in x2c-TZVPPall (quadruple zeta from K on) with added diffuse functions, and with no counterpoise correction. Open shells are unrestricted, and so is a singlet where that lowers it. Each species has the spin that is lowest in ωB97M-V, which is the main method. ωB97M(2) is a double hybrid.", "CCSD(T)": "On restricted Hartree–Fock orbitals, in x2c-TZVPPall, plus MP2's change on going to x2c-QZVPPall with added diffuse functions. Hf to Hg instead have cc-pwCVTZ-PP and cc-pwCVQZ-PP, with core potentials. The valence is correlated, with any shells just under it, and the rest is frozen. It isn't extrapolated to a complete basis.", "thermal_terms": "An ideal gas at 1 bar, of rigid rotors with PBE0-D3(BJ)'s unscaled harmonic vibrations. The entropy of modes under about 100 cm⁻¹ is damped by Grimme's formula. Only one conformer counts, so entropies and free energies of floppy molecules are rough. All the methods share these terms, and the spin–orbit shift.", "charges_and_bond_orders": "Intrinsic charges and spin populations come from the DFT code's own form of intrinsic atomic orbitals, and bond orders are Wiberg–Mayer indices in similar orbitals.", "spin_orbit_coupling": "Only degenerate radicals' first-order lowering is counted, from their PBE0 orbitals, or for a free atom from the DFT code's built-in PBE atom."}, "check_against_measurements": "On 30 measured exchange enthalpies (nearly all the mean, per ligand, of replacing all of a centre's halides, methyls or hydrides with HF or water), ωB97M-V is off by a mean of 5 kJ/mol (11%), and passes the marks that were set beforehand. Its changes between like molecules are 19% off, and 58 of the 58 clear ones have the right sign. The other methods' mean errors are PBE0-D3(BJ) 15% on 32, r²SCAN-D4 10% on 32, ωB97M(2) 9.7%, CCSD(T) 7.6%. Cases that the two ωB97M functionals were probably fitted to don't count for those.", "check_of_the_search": "Of 139 random reactions that were searched again, with 2.5 times the effort and other random starts, 0 of 263 species and 2 of 32 saddles came out over 4 kJ/mol lower. The largest fall in a barrier was 41 kJ/mol (13%). The reaction enthalpies moved by a mean of 0.1 kJ/mol (0.04%). That leaves out 1 whose repeat hadn't ended.", "products_less_reactants": {"enthalpy_at_298_K_kJ_per_mol": {"ωB97M-V": -110.9, "PBE0-D3(BJ)": -104.6, "r²SCAN-D4": -114.8, "ωB97M(2)": -111.8, "CCSD(T)": -113.7}, "agreement": "The 5 values agree on its sign. They span 10 kJ/mol, or 9% of ωB97M-V's.", "its_parts_kJ_per_mol": {"ωB97M-V electronic energy": -112.3, "spin–orbit shift": 0.0, "PBE0-D3(BJ) zero-point energy": 2.4, "heating to 298 K": -1.1}, "PBE0-D3(BJ)_entropy_at_298_K_J_per_mol_K": -11, "ωB97M-V_Gibbs_energy_at_1_bar_kJ_per_mol": {"298 K": -108, "500 K": -105, "700 K": -102}, "D3(BJ)_dispersion's_part_of_PBE0's_value_kJ_per_mol": 3.3}, "barrier": {"path": "One step, in the reactant's spin, in which one molecule of the co-reactant binds to the centre, and passes a hydrogen to the leaving ligand's donor atom. No other mechanism was searched, and one may be faster. Any complex of the two reactants isn't calculated here. Where a Lewis acid meets a base such as NH3 or H2O, the barrier from their complex can be higher by 100 kJ/mol or more.", "search": "It's the lowest found in 48 tries with the learned potential OrbMol-v2, refined in PBE0-D3(BJ). Only the potential's own saddle, which lies close by, was followed downhill to both sides.", "check_against_measurements": "This kind of step is unchecked, as the check had no such case. A check on 9 measured activation energies (of β-hydride elimination from alkyls of B, Al and Ga, and of the decay of SiH4, Si2H6 and GeH4) missed its marks, as only 5 gave a saddle in PBE0. With ωB97M-V added for such saddles, 9 of the same cases give one, and ωB97M-V is off by a mean of 10 kJ/mol (6.3%), and most on Si2H6, whose saddle lies under its products. Its changes between like molecules are 83% off, and too few are clear for a verdict.", "from_the_separate_reactants_to_the_saddle_without_tunnelling": {"enthalpy_at_298_K_kJ_per_mol": {"ωB97M-V": 162.6, "PBE0-D3(BJ)": 153.7, "r²SCAN-D4": 144.9, "ωB97M(2)": 169.6, "CCSD(T)": 171.2}, "agreement": "The 5 values agree on its sign. They span 26 kJ/mol, or 16% of ωB97M-V's.", "its_parts_kJ_per_mol": {"ωB97M-V electronic energy": 169.7, "spin–orbit shift": 0.0, "PBE0-D3(BJ) zero-point energy": -0.1, "heating to 298 K": -7.0}, "PBE0-D3(BJ)_entropy_at_298_K_J_per_mol_K": -176, "ωB97M-V_Gibbs_energy_at_1_bar_kJ_per_mol": {"298 K": 215, "500 K": 251, "700 K": 286}, "D3(BJ)_dispersion's_part_of_PBE0's_value_kJ_per_mol": -8.5}, "saddle_in_PBE0-D3(BJ)": {"imaginary_wavenumber_cm⁻¹": 1234, "breaking": [{"bond": "O–H", "length_Å": 1.26, "order": 0.35}, {"bond": "Si–C", "length_Å": 2.168, "order": 0.38}], "forming": [{"bond": "C–H", "length_Å": 1.342, "order": 0.41}, {"bond": "Si–O", "length_Å": 1.864, "order": 0.44}], "moving_hydrogen's_intrinsic_charge_e": 0.32, "centre's_intrinsic_charge_e": 1.48, "atoms_Å": "Si 0.000 0.000 0.000; H 0.819 0.961 -0.777; C -1.338 0.961 1.409; H -1.571 1.825 0.786; H -2.145 0.233 1.364; H -1.291 1.340 2.440; C -2.200 0.495 -3.182; C -1.761 0.978 -1.820; O -1.303 -0.102 -1.052; H -2.979 -0.264 -3.085; H -2.596 1.322 -3.775; H -1.361 0.054 -3.722; H -2.603 1.463 -1.308; H -0.972 1.736 -1.930; C 0.521 -2.788 -1.949; C -0.251 -2.652 -0.659; O 0.273 -1.618 0.157; H 0.142 -3.629 -2.533; H 1.581 -2.957 -1.750; H 0.421 -1.883 -2.552; H -0.175 -3.571 -0.072; H -1.307 -2.467 -0.866; O 1.109 0.239 1.479; H -0.078 0.602 1.697; H 1.329 -0.618 1.855"}}, "rates": {"method": "Transition-state theory for this one path, with no tunnelling or recrossing, for a free precursor molecule in 100 Pa of the co-reactant. It's capped where the step or its reverse would outrun the collisions of hard spheres 5 Å across. Where the two bind by over about 90 kJ/mol, most of the precursor can be held as their complex, and reacts more slowly than this. It's the forward rate alone, in the high-pressure limit, so a small molecule at a reactor's pressure can be far slower, and a surface far faster. The rates aren't checked against measurements, and an error of 10 kJ/mol changes one 8-fold at 300 °C. The methods share their entropies, whose error can be tenfold too, and isn't in the spread.", "200 °C": {"log10_of_the_rate_per_s": {"ωB97M-V": -17.2, "PBE0-D3(BJ)": -16.2, "r²SCAN-D4": -15.2, "ωB97M(2)": -17.9, "CCSD(T)": -18.1}, "spread_across_methods_in_powers_of_ten": 2.9, "in_ωB97M-V": {"set_by": "the saddle", "ΔH_kJ_per_mol": 162, "log10_of_the_prefactor_of_exp(−ΔH/RT)_per_s": 0.8}}, "300 °C": {"log10_of_the_rate_per_s": {"ωB97M-V": -13.9, "PBE0-D3(BJ)": -13.1, "r²SCAN-D4": -12.3, "ωB97M(2)": -14.6, "CCSD(T)": -14.7}, "spread_across_methods_in_powers_of_ten": 2.4, "in_ωB97M-V": {"set_by": "the saddle", "ΔH_kJ_per_mol": 163, "log10_of_the_prefactor_of_exp(−ΔH/RT)_per_s": 0.9}}, "400 °C": {"log10_of_the_rate_per_s": {"ωB97M-V": -11.7, "PBE0-D3(BJ)": -11.0, "r²SCAN-D4": -10.3, "ωB97M(2)": -12.2, "CCSD(T)": -12.3}, "spread_across_methods_in_powers_of_ten": 2.0, "in_ωB97M-V": {"set_by": "the saddle", "ΔH_kJ_per_mol": 164, "log10_of_the_prefactor_of_exp(−ΔH/RT)_per_s": 1.0}}}, "species": [{"species": "SiHMe(OEt)2", "name": "diethoxy(methyl)silane (DEMS)", "formula": "C5H14O2Si", "spin": "singlet", "starts_relaxed": {"by the learned potential": 32, "by DFT, until clearly higher": 3}, "in_PBE0-D3(BJ)": {"bonds_to_the_centre": [{"ligand": "H", "count": 1, "distances_Å": {"Si–H": 1.483}, "bond_order": 0.88, "relaxed_force_constant_N_per_m": 283, "ligand's_intrinsic_charge_e": -0.18}, {"ligand": "Me", "count": 1, "distances_Å": {"Si–C": 1.854}, "bond_order": 0.87, "relaxed_force_constant_N_per_m": 303, "ligand's_intrinsic_charge_e": -0.3}, {"ligand": "OEt", "count": 2, "distances_Å": {"Si–O": 1.643}, "bond_order": 0.77, "relaxed_force_constant_N_per_m": 458, "ligand's_intrinsic_charge_e": -0.46}], "angles_degrees": {"C–Si–H": [113], "C–Si–O": [106, 113], "H–Si–O": [103, 110], "O–Si–O": [112]}, "centre's_charge_e": {"intrinsic": 1.4, "Bader": 3.04}, "dipole_moment_D": 1.0, "highest_filled_level_eV": -7.96, "orbital_gap_eV": 7.8, "zero_point_energy_kJ_per_mol": 493.8, "entropy_at_298_K_J_per_mol_K": 449, "strongest_harmonic_infrared_bands_[cm⁻¹,km/mol]": [[887, 146], [898, 170], [1147, 297], [1159, 141], [2222, 143]], "atoms_Å": "Si 0.000 0.000 0.000; H 0.789 1.248 0.144; C -1.074 -0.366 1.466; H -1.750 0.471 1.650; H -1.687 -1.254 1.299; H -0.472 -0.524 2.362; C -1.792 0.534 -3.500; C -0.605 0.524 -2.570; O -1.027 0.142 -1.274; H -2.551 1.233 -3.147; H -1.486 0.833 -4.505; H -2.243 -0.458 -3.557; H -0.143 1.518 -2.530; H 0.157 -0.174 -2.935; C 0.502 -3.017 -1.652; C 0.914 -2.543 -0.276; O 1.145 -1.149 -0.242; H 0.388 -4.103 -1.660; H 1.259 -2.746 -2.390; H -0.448 -2.570 -1.950; H 1.846 -3.027 0.027; H 0.153 -2.823 0.463"}}, {"species": "H2O", "name": "water", "formula": "H2O", "smiles": "O", "spin": "singlet"}, {"species": "SiH(OH)(OEt)2", "name": "diethoxy(hydroxy)silane", "formula": "C4H12O3Si", "spin": "singlet", "starts_relaxed": {"by the learned potential": 44, "by DFT, until clearly higher": 3}, "in_PBE0-D3(BJ)": {"bonds_to_the_centre": [{"ligand": "H", "count": 1, "distances_Å": {"Si–H": 1.475}, "bond_order": 0.85, "relaxed_force_constant_N_per_m": 293, "ligand's_intrinsic_charge_e": -0.19}, {"ligand": "OH", "count": 1, "distances_Å": {"Si–O": 1.635}, "bond_order": 0.79, "relaxed_force_constant_N_per_m": 487, "ligand's_intrinsic_charge_e": -0.46}, {"ligand": "OEt", "count": 1, "distances_Å": {"Si–O": 1.637}, "bond_order": 0.76, "relaxed_force_constant_N_per_m": 470, "ligand's_intrinsic_charge_e": -0.46}, {"ligand": "OEt", "count": 1, "distances_Å": {"Si–O": 1.625}, "bond_order": 0.79, "relaxed_force_constant_N_per_m": 491, "ligand's_intrinsic_charge_e": -0.45}], "angles_degrees": {"H–Si–O": [105, 110, 114], "O–Si–O": [106, 109, 114]}, "centre's_charge_e": {"intrinsic": 1.57, "Bader": 3.15}, "dipole_moment_D": 1.82, "highest_filled_level_eV": -8.13, "orbital_gap_eV": 7.96, "zero_point_energy_kJ_per_mol": 435.5, "entropy_at_298_K_J_per_mol_K": 440, "strongest_harmonic_infrared_bands_[cm⁻¹,km/mol]": [[835, 129], [894, 249], [958, 115], [1146, 254], [1157, 200]], "atoms_Å": "Si 0.000 0.000 0.000; H -1.029 0.479 -0.942; O 1.094 1.144 0.408; H 0.950 1.594 1.240; C -1.401 -2.777 1.568; C -1.818 -1.327 1.477; O -0.697 -0.463 1.407; H -0.865 -3.084 0.669; H -0.751 -2.933 2.430; H -2.279 -3.417 1.678; H -2.470 -1.173 0.608; H -2.388 -1.037 2.362; C 2.150 -3.096 -1.186; C 1.882 -1.905 -0.301; O 0.754 -1.200 -0.795; H 3.025 -3.644 -0.830; H 2.335 -2.776 -2.212; H 1.296 -3.775 -1.188; H 2.747 -1.235 -0.284; H 1.698 -2.230 0.729"}}, {"species": "CH4", "name": "methane", "formula": "CH4", "smiles": "C", "spin": "singlet"}], "run_times": ["search over shapes, conformers and spins, with the learned potential OrbMol-v2, 4 runs (3 to 22 atoms): 13 to 78 s each on 4 vCPUs (AMD EPYC).", "PBE0-D3(BJ) relaxations and vibrations, in the DFT code, 2 runs (20 to 22 atoms): 119 to 138 s each on 8 vCPUs (AMD EPYC).", "single points in four functionals, with PBE0's charges and bond orders, in the DFT code, 3 runs (20 to 25 atoms): 67 to 125 s each on 8 vCPUs (AMD EPYC).", "PBE0-D3(BJ) relaxations and vibrations, in the DFT code, 2 runs (3 to 5 atoms): 7 s each on 4 vCPUs (AMD EPYC).", "single points in four functionals, with PBE0's charges and bond orders, in the DFT code, 2 runs (3 to 5 atoms): 13 to 14 s each on 4 vCPUs (AMD EPYC).", "CCSD(T) in a triple-zeta basis, and MP2 in a quadruple-zeta one, in the DFT code, 2 runs (22 to 25 atoms): 186 to 444 s each on 32 vCPUs (AMD EPYC).", "CCSD(T) in a triple-zeta basis, and MP2 in a quadruple-zeta one, in the DFT code, 2 runs (3 to 5 atoms): 3 to 5 s each on 4 vCPUs (AMD EPYC).", "CCSD(T) in a triple-zeta basis, and MP2 in a quadruple-zeta one, in the DFT code (20 atoms): 306 s on 16 vCPUs (AMD EPYC).", "search for the saddle point, with the learned potential OrbMol-v2 (25 atoms): 673 s on 4 vCPUs (AMD EPYC).", "PBE0-D3(BJ) saddle search and vibrations, in the DFT code (25 atoms): 156 s on 8 vCPUs (AMD EPYC)."]}